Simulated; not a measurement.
{"formula": "Li2SrHfF8", "space_group": "I-4", "property": "electric field gradients and quadrupole couplings", "method": {"name": "r²SCAN", "program": "dft", "known_error": "In our tests on 74 crystals, 83 quadrupole couplings of various elements lay typically 10% from the measured ones, and within 25% four times in five, though small ones can be far off."}, "notes": ["The gradients are for atoms at rest. Vzz is the tensor's principal value of largest size. A coupling is the size of eQVzz/h, for the isotope's tabulated quadrupole moment Q (Stone, IAEA, INDC(NDS)-0833, 2021). A site's number counts its element's sites in the structure's order.", "Spin–orbit coupling is left out, which can move the gradients at and beside Hf. In our tests it moved some heavy elements' by next to nothing, and Bi's in Bi₂Se₃ by over half.", "The remaining notes are on the crystal's structure and ground state.", "The gap of a halide in r²SCAN is typically 25 to 35% too narrow, by our tests."], "values": {"sites": {"Li1": {"Vzz_1e21_V_per_m2": 0.008, "asymmetry": 0.0, "Vzz_axis": "along c", "isotope": "7Li", "quadrupole_coupling_size_MHz": 0.0073, "highest_NQR_line_MHz": 0.0036}, "Li2": {"Vzz_1e21_V_per_m2": 0.22, "asymmetry": 0.0, "Vzz_axis": "along c", "isotope": "7Li", "quadrupole_coupling_size_MHz": 0.217, "highest_NQR_line_MHz": 0.108}, "Sr": {"Vzz_1e21_V_per_m2": -3.34, "asymmetry": 0.0, "isotope": "87Sr", "quadrupole_coupling_size_MHz": 24.7, "highest_NQR_line_MHz": 4.11}, "Hf": {"Vzz_1e21_V_per_m2": -1.83, "asymmetry": 0.0, "isotope": "177Hf", "quadrupole_coupling_size_MHz": 149, "highest_NQR_line_MHz": 31.9}, "F1": {"Vzz_1e21_V_per_m2": 6.14, "asymmetry": 0.35}, "F2": {"Vzz_1e21_V_per_m2": 6.07, "asymmetry": 0.57}}}, "structure": {"cell": {"a": 5.157, "c": 10.922}, "sites": [["Li", "2a", 0, 0, 0], ["Li", "2c", 0, 0.5, 0.25], ["Sr", "2b", 0, 0, 0.5], ["Hf", "2d", 0, 0.5, 0.75], ["F", "8g", 0.1304, 0.2849, 0.9077], ["F", "8g", 0.1854, 0.7883, 0.3135]], "relaxed_in": "r²SCAN", "starting_structure": "a calculated one, made by putting other elements into a structure from the Materials Project or the Crystallography Open Database and relaxing it with the learned potential PET-OMat"}, "ground_state": {"method": "r²SCAN", "program": "dft", "energy_above_hull_meV_per_atom": 5, "magnetic_order": "none"}, "run_times": {"this_property": ["r²SCAN single point with electric field gradients (12 atoms, 245 k-points): 15 s on 4 vCPUs (Intel Xeon)."]}}